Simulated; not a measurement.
{"formula": "Pt5Cu2In", "space_group": "Pbam", "property": "plasma frequency and Fermi velocity", "method": {"name": "r²SCAN", "program": "The DFT code and BoltzTraP2 26.3.1", "known_error": "In our tests on 28 metals, its plasma frequencies missed the measured ones by 13% in the median and were mostly too high, most of all in the magnets Fe and FeSn, at 1.7 and 2.6 times the measured."}, "notes": ["BoltzTraP2 interpolated the bands from 1017 irreducible k-points. The sums over the Fermi surface are at 300 K, without spin–orbit coupling. The plasma frequency is Drude's, unscreened. All electrons are taken to have one mean free path λ, which isn't calculated. Correlations that make electrons heavier are left out."], "values": {"plasma_frequency_eV": 4.07, "rms_fermi_velocity_1e5_m_per_s": 4.36, "resistivity_times_mean_free_path_1e-16_ohm_m2": 14.3, "lowest_plasma_frequency_eV": 3.87, "highest_plasma_frequency_eV": 4.22, "resistivity_times_mean_free_path_along_best_axis_1e-16_ohm_m2": 13.2, "resistivity_times_mean_free_path_along_worst_axis_1e-16_ohm_m2": 16.4}, "structure": {"cell": {"a": 5.506, "b": 11.004, "c": 3.948}, "sites": [["Pt", "2a", 0, 0, 0], ["Pt", "4g", 0.0064, 0.2513, 0], ["Pt", "4h", 0.2457, 0.6237, 0.5], ["Cu", "4h", 0.234, 0.8691, 0.5], ["In", "2c", 0, 0.5, 0]], "relaxed_in": "r²SCAN", "starting_structure": "a calculated one from the Alexandria database"}, "ground_state": {"method": "r²SCAN", "program": "dft", "energy_above_hull_meV_per_atom": 45, "magnetic_order": "none"}, "notes_on_the_results": {"notes": ["The plasma frequency is 4.22 eV along a, 4.10 along b and 3.87 along c, with a root mean square of 4.07. On their own k-mesh, these sums have 0.50 states per eV and atom at the Fermi level.", "The resistivity times λ is 13.2 × 10⁻¹⁶ Ω m² along a, 13.7 along c and 16.4 along b, with a harmonic mean of 14.3."]}, "run_times": {"this_property": ["r²SCAN single point with band energies, 8 runs (16 atoms, 180 k-points): from 14 s (bands at 64 k-points) to 67 s (bands at 508 k-points) on 16 vCPUs, summing to 5.1 min.", "BoltzTraP2, band interpolation and Boltzmann transport, 4 runs (16 atoms, 11 bands): from 5 s (64 irreducible k-points) to 13 s (1,017 irreducible k-points) on 4 vCPUs (AMD EPYC), summing to 33 s.", "Together these used 84 vCPU-minutes."]}}